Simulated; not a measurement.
{"material": "amorphous SiO₂/largely crystalline HfO₂ with an oxide layer of 50% Ce and 50% W", "family": "dipole layers between amorphous silica and largely crystalline hafnia", "design": {"dopant": "Ce", "codopant": "W", "share": 50}, "added_cations_1e14_per_cm2": {"Ce": 3.63, "W": 3.63}, "method": "Learned potentials made this structure. NEP89 quenched the two films, and PET-MAD relaxed them, and then, with every mass set to 25 u, melted the middle of the stack at 5000 K, held it at 3200 K for 4.5 ps, cooled it to 1400 K in 9 ps and then to 100 K, and relaxed it. r²SCAN at 500 eV (PAW, Γ point, dipole correction) then relaxed it for up to 12 steps, towards 0.12 eV/Å. Atoms tagged 0 stayed where the potentials put them, and those tagged 2 moved as one body. The undoped stacks' and crystalline oxides' values were calculated beforehand in the DFT code, with the same PAW files. A threshold shift is the vacuum step of a blank, which is the same stack with a layer of HfO₂, less this stack's.", "check_against_measurements": "This method missed its check: for six elements, differences between mean shifts were 0.32 V off, where 0.25 was allowed and predicting no change gives 0.44. That supports a large change's direction, and not its size. The other quantities are unchecked. No measured shift was compared for Ce. No measured shift was compared for W.", "limits": "There is no silicon channel, gate metal or fixed charge, and the layer was put at the interface by hand. The potentials have no explicit long-range electrostatics. PET-MAD's energies favour large dipoles more than r²SCAN's do, so it probably exaggerates differences between layers. The slab's free faces can set its gap. The melt's height is fixed by an assumed volume for each oxide, which the added thickness mostly repeats.", "note": "This is one small glass. Its step scatters from glass to glass by 0.6 to 1.2 V, depending on the layer, so only the mean of many is a prediction. A state's shares are as the DFT code divides it among the atoms, and another division would give other shares.", "zero_of_the_shifts": "The blank only adds HfO₂ to HfO₂, which should shift nothing, yet its vacuum step lies 0.26 ± 0.05 V from that of the stack with no layer, for an unknown cause. So the zero of these shifts is unsure by about that much, and those from the blank were mostly more negative than the measured ones.", "threshold_shift_of_all_cells_V": {"mean": -0.465, "standard_error": 0.059, "cells": 124, "mean_from_the_stack_with_no_layer": -0.196}, "r2SCAN": {"vacuum_step_hafnia_less_silica_eV": -1.255, "slab_gap_eV": 1.635, "highest_filled_state_shares": {"O": 0.93, "Si": 0.0, "Hf": 0.04, "Ce": 0.03, "W": 0.0}, "lowest_empty_state_shares": {"O": 0.03, "Si": 0.0, "Hf": 0.0, "Ce": 0.97, "W": 0.0}, "threshold_shift_V": -0.64, "largest_force_left_eV_per_angstrom": 0.102, "dopants": {"Ce": {"effective_coordination_number": 4.08, "oxygen_bond_angstrom": 2.16, "share_of_its_oxygens_on_Si": 0.33, "share_of_its_oxygens_on_Hf": 0.2}, "W": {"effective_coordination_number": 4.54, "oxygen_bond_angstrom": 1.842, "share_of_its_oxygens_on_Si": 0.06, "share_of_its_oxygens_on_Hf": 0.41}}, "Si_O_Si_bridges": 45, "oxygens_on_one_Si": 6, "O_O_bonds": 0}, "structure_from_the_learned_potentials": {"cell_angstrom": [10.5, 10.5, 30.0], "elements": "O O O O Si Si O Si Si Si Si O O Si O O O O Si O O O Si O O O Si Si O Si Si Si Si O O O O Si O O O Si O Si O O O O Si O O O O O O Si Si O Si O O O O O Si O O O O Si O O Hf O O O O O O O O O O O O O O Hf O Hf O Hf O O Hf O O O O O Hf Hf O Hf O O O O O Hf O Hf Hf Hf O Hf O Hf O Hf O O O O O O Hf Hf Hf O Hf O O O Hf Hf Hf O O O O Hf Hf O O O O O O Ce O O O O Ce O O W O O W W O W Ce O O O O O O Ce", "tags": "1110011010111111010010010010010001010111011110111000001101001110101001011121111211222112221122121211212122222221122212121212111222121121211211121111111111111111111111111111", "positions_angstrom": [[1.328, 3.837, 10.895], [7.401, 7.383, 13.057], [1.258, 10.194, 14.807], [1.158, 9.436, 7.222], [10.282, 9.322, 8.028], [5.924, 6.892, 12.656], [3.298, 10.299, 12.876], [3.871, 9.848, 6.536], [0.791, 3.123, 12.245], [7.702, 5.45, 6.488], [3.941, 0.201, 9.448], [3.58, 6.996, 10.427], [0.977, 6.367, 10.343], [8.978, 7.709, 13.217], [1.126, 6.42, 15.02], [9.799, 2.509, 12.036], [6.388, 6.367, 6.288], [0.641, 0.161, 11.91], [8.786, 3.986, 8.881], [4.925, 8.612, 6.366], [10.259, 4.553, 8.944], [4.45, 1.598, 8.858], [5.206, 7.167, 7.049], [9.449, 8.64, 11.965], [5.641, 7.363, 8.614], [8.546, 9.056, 5.448], [0.823, 5.833, 13.564], [4.771, 2.083, 7.344], [7.656, 3.997, 5.753], [1.085, 4.897, 9.71], [1.164, 9.407, 5.61], [3.706, 4.853, 7.944], [9.131, 0.048, 5.851], [4.774, 4.992, 9.18], [3.899, 6.18, 7.009], [8.174, 3.621, 10.3], [9.299, 10.493, 7.481], [8.216, 2.676, 11.623], [5.953, 10.429, 12.865], [2.948, 4.149, 19.326], [9.624, 7.906, 7.568], [0.211, 9.28, 11.203], [2.141, 6.247, 12.644], [5.933, 0.812, 11.49], [5.24, 10.293, 10.373], [0.422, 7.996, 5.202], [2.692, 0.489, 10.426], [6.021, 6.457, 11.086], [5.025, 6.47, 9.838], [3.931, 3.467, 7.113], [6.352, 2.299, 7.212], [4.395, 0.877, 6.301], [0.125, 0.099, 5.145], [2.744, 9.601, 5.352], [9.288, 8.269, 14.674], [2.21, 0.588, 11.984], [9.46, 7.758, 5.932], [1.632, 8.507, 11.422], [7.792, 2.586, 6.559], [8.871, 6.288, 5.712], [7.473, 3.391, 12.865], [7.481, 1.271, 11.212], [4.793, 8.069, 12.87], [8.246, 1.367, 5.569], [4.662, 9.609, 13.4], [8.867, 2.793, 7.77], [2.02, 2.104, 12.588], [2.251, 5.004, 8.643], [7.91, 5.144, 8.093], [2.171, 7.029, 11.205], [3.472, 9.816, 8.124], [10.415, 9.42, 9.623], [1.99, 2.301, 19.622], [10.175, 9.427, 17.095], [1.541, 9.443, 24.852], [7.949, 2.728, 16.974], [3.228, 5.986, 21.128], [5.471, 2.191, 17.816], [5.771, 5.881, 21.17], [6.783, 5.945, 24.855], [3.493, 0.829, 19.338], [10.104, 4.139, 16.44], [1.855, 7.693, 23.036], [9.598, 9.448, 24.803], [9.595, 5.952, 24.81], [6.711, 0.59, 19.483], [0.406, 3.561, 18.866], [5.636, 0.695, 24.424], [4.386, 4.202, 22.842], [8.228, 5.949, 23.333], [5.738, 2.509, 20.811], [4.627, 7.607, 20.756], [4.385, 0.696, 22.838], [7.111, 4.197, 23.04], [7.148, 5.848, 19.699], [7.11, 0.697, 23.039], [0.519, 5.748, 20.549], [4.341, 5.955, 24.801], [8.514, 5.865, 21.255], [5.028, 2.128, 11.766], [5.639, 4.197, 24.427], [4.899, 0.649, 20.758], [7.109, 7.697, 23.042], [4.492, 4.206, 20.702], [1.858, 0.695, 23.035], [9.638, 0.697, 22.849], [9.597, 2.447, 24.804], [6.784, 9.447, 24.855], [1.856, 4.199, 23.03], [2.973, 9.445, 23.319], [4.342, 9.448, 24.792], [9.744, 0.878, 20.721], [2.404, 9.513, 19.32], [0.393, 0.695, 24.43], [9.637, 4.199, 22.85], [5.635, 7.696, 24.428], [0.525, 2.499, 21.096], [0.394, 4.196, 24.431], [3.371, 4.323, 14.622], [0.391, 7.694, 24.434], [0.979, 8.234, 19.926], [1.54, 5.942, 24.854], [8.777, 9.468, 20.906], [1.54, 2.449, 24.847], [1.214, 1.745, 17.556], [3.253, 2.481, 21.255], [7.115, 2.604, 19.248], [2.976, 5.947, 23.322], [8.226, 9.447, 23.332], [4.343, 2.448, 24.792], [9.842, 4.124, 20.682], [6.784, 2.446, 24.851], [3.359, 9.433, 21.177], [2.298, 9.842, 17.311], [8.228, 2.446, 23.33], [9.902, 7.491, 20.719], [2.975, 2.448, 23.317], [3.049, 5.856, 17.215], [8.409, 2.464, 21.165], [9.638, 7.694, 22.849], [3.362, 7.67, 19.152], [2.1, 6.066, 19.109], [7.235, 9.128, 19.372], [4.385, 7.695, 22.84], [5.467, 7.332, 16.19], [7.507, 8.82, 17.262], [8.206, 5.837, 15.63], [10.001, 1.48, 16.001], [9.84, 6.295, 13.033], [8.523, 4.112, 14.821], [8.448, 4.265, 19.195], [5.908, 4.361, 19.137], [6.058, 7.474, 19.224], [0.957, 0.376, 19.859], [4.845, 3.46, 13.479], [5.875, 9.292, 20.942], [5.023, 9.547, 17.905], [0.865, 0.064, 16.43], [0.526, 6.514, 17.877], [8.599, 7.434, 19.194], [5.856, 9.047, 16.484], [6.07, 2.004, 16.178], [4.693, 9.517, 15.007], [9.936, 2.665, 17.448], [3.51, 6.266, 15.388], [9.108, 1.576, 18.878], [0.63, 4.196, 13.47], [6.369, 3.595, 15.215], [6.731, 0.347, 15.914], [5.35, 5.666, 13.526], [4.63, 1.823, 15.14], [9.718, 7.248, 16.564]]}, "structure_after_r2SCAN": {"cell_angstrom": [10.5, 10.5, 30.0], "elements": "O O O O Si Si O Si Si Si Si O O Si O O O O Si O O O Si O O O Si Si O Si Si Si Si O O O O Si O O O Si O Si O O O O Si O O O O O O Si Si O Si O O O O O Si O O O O Si O O Hf O O O O O O O O O O O O O O Hf O Hf O Hf O O Hf O O O O O Hf Hf O Hf O O O O O Hf O Hf Hf Hf O Hf O Hf O Hf O O O O O O Hf Hf Hf O Hf O O O Hf Hf Hf O O O O Hf Hf O O O O O O Ce O O O O Ce O O W O O W W O W Ce O O O O O O Ce", "tags": "1110011010111111010010010010010001010111011110111000001101001110101001011121111211222112221122121211212122222221122212121212111222121121211211121111111111111111111111111111", "positions_angstrom": [[1.512, 3.728, 10.852], [7.55, 7.264, 13.077], [1.448, 9.949, 14.732], [1.158, 9.436, 7.222], [10.282, 9.322, 8.028], [6.084, 6.774, 12.622], [3.456, 10.167, 12.885], [3.871, 9.848, 6.536], [0.936, 2.983, 12.17], [7.702, 5.45, 6.488], [4.013, 0.169, 9.428], [3.666, 6.884, 10.468], [1.014, 6.261, 10.431], [9.134, 7.574, 13.243], [1.272, 6.182, 15.042], [9.961, 2.395, 11.84], [6.388, 6.367, 6.288], [0.751, 0.018, 11.965], [8.786, 3.986, 8.881], [4.925, 8.612, 6.366], [10.268, 4.503, 9.021], [4.45, 1.598, 8.858], [5.206, 7.167, 7.049], [9.605, 8.447, 11.953], [5.641, 7.363, 8.614], [8.546, 9.056, 5.448], [0.94, 5.661, 13.571], [4.771, 2.083, 7.344], [7.656, 3.997, 5.753], [1.128, 4.822, 9.736], [1.164, 9.407, 5.61], [3.706, 4.853, 7.944], [9.131, 0.048, 5.851], [4.817, 4.959, 9.149], [3.899, 6.18, 7.009], [8.159, 3.567, 10.29], [9.299, 10.493, 7.481], [8.357, 2.545, 11.548], [6.116, 10.254, 12.742], [3.555, 3.746, 19.133], [9.624, 7.906, 7.568], [0.313, 9.179, 11.187], [2.228, 6.186, 12.677], [6.104, 0.661, 11.385], [5.372, 10.214, 10.242], [0.422, 7.996, 5.202], [2.803, 0.385, 10.461], [6.157, 6.402, 11.034], [5.1, 6.42, 9.829], [3.931, 3.467, 7.113], [6.352, 2.299, 7.212], [4.395, 0.877, 6.301], [0.125, 0.099, 5.145], [2.744, 9.601, 5.352], [9.504, 8.139, 14.677], [2.326, 0.436, 12.015], [9.46, 7.758, 5.932], [1.758, 8.435, 11.345], [7.792, 2.586, 6.559], [8.871, 6.288, 5.712], [7.678, 3.171, 12.878], [7.655, 1.125, 11.123], [4.935, 7.921, 12.866], [8.246, 1.367, 5.569], [4.838, 9.479, 13.37], [8.867, 2.793, 7.77], [2.134, 1.963, 12.577], [2.251, 5.004, 8.643], [7.91, 5.144, 8.093], [2.251, 6.934, 11.218], [3.472, 9.816, 8.124], [10.45, 9.397, 9.628], [2.509, 1.968, 19.44], [10.439, 9.304, 17.084], [2.07, 9.065, 24.677], [8.213, 2.458, 16.867], [3.738, 5.574, 20.947], [5.756, 1.871, 17.75], [6.28, 5.525, 20.995], [7.312, 5.566, 24.68], [3.95, 0.465, 19.185], [10.341, 4.0, 16.362], [2.384, 7.314, 22.86], [10.127, 9.07, 24.627], [10.124, 5.574, 24.635], [7.188, 0.234, 19.256], [0.999, 3.401, 18.707], [6.165, 0.317, 24.248], [4.914, 3.824, 22.667], [8.756, 5.57, 23.158], [6.257, 2.123, 20.673], [5.081, 7.235, 20.57], [4.914, 0.317, 22.662], [7.64, 3.819, 22.864], [7.643, 5.505, 19.519], [7.639, 0.318, 22.864], [1.028, 5.451, 20.402], [4.87, 5.577, 24.625], [9.01, 5.482, 21.063], [5.226, 1.986, 11.683], [6.168, 3.818, 24.252], [5.376, 0.279, 20.586], [7.638, 7.319, 22.866], [5.037, 3.824, 20.549], [2.387, 0.317, 22.86], [10.166, 0.318, 22.674], [10.126, 2.068, 24.629], [7.313, 9.069, 24.68], [2.385, 3.821, 22.854], [3.502, 9.066, 23.144], [4.871, 9.069, 24.617], [10.27, 0.521, 20.542], [2.853, 9.176, 19.155], [0.922, 0.316, 24.255], [10.166, 3.821, 22.675], [6.164, 7.318, 24.252], [1.03, 2.161, 20.901], [0.922, 3.817, 24.256], [3.543, 4.138, 14.401], [0.92, 7.315, 24.258], [1.402, 8.229, 20.157], [2.068, 5.563, 24.678], [9.214, 9.141, 20.749], [2.069, 2.07, 24.671], [1.67, 1.605, 17.341], [3.768, 2.103, 21.08], [7.613, 2.235, 19.113], [3.505, 5.568, 23.147], [8.754, 9.068, 23.156], [4.872, 2.069, 24.616], [10.358, 3.803, 20.526], [7.313, 2.068, 24.676], [3.884, 9.082, 20.985], [2.607, 9.56, 17.151], [8.756, 2.068, 23.154], [10.407, 7.173, 20.549], [3.504, 2.07, 23.142], [3.4, 5.411, 17.031], [8.924, 2.102, 20.979], [10.167, 7.315, 22.674], [3.701, 7.273, 19.026], [2.586, 5.584, 18.938], [7.694, 8.78, 19.24], [4.914, 7.317, 22.664], [5.687, 7.127, 15.99], [7.786, 8.526, 17.133], [8.42, 5.765, 15.809], [10.357, 1.341, 15.93], [9.927, 6.108, 13.105], [8.625, 4.113, 14.837], [9.01, 3.899, 18.972], [6.453, 3.988, 18.993], [6.504, 7.104, 19.058], [1.422, 0.139, 19.53], [5.128, 3.25, 13.432], [6.359, 8.928, 20.777], [5.263, 9.18, 17.837], [1.175, -0.124, 16.362], [1.061, 6.525, 17.902], [9.072, 7.114, 19.0], [6.126, 8.809, 16.392], [6.432, 1.79, 16.153], [4.941, 9.394, 14.971], [10.388, 2.518, 17.362], [3.74, 6.04, 15.231], [9.628, 1.336, 18.702], [0.747, 4.038, 13.405], [6.588, 3.513, 15.256], [7.022, 0.104, 15.878], [5.573, 5.502, 13.458], [5.022, 1.644, 15.018], [10.084, 7.123, 16.588]]}, "run_times": ["melt and quench of 2 cells with the learned potential PET-MAD, 64 runs (172 atoms): 3,196 to 5,453 s each on 4 vCPUs (AMD EPYC).", "r²SCAN relaxation, 128 runs (172 atoms): 432 to 8,788 s each on 16 vCPUs (AMD EPYC, Intel Xeon).", "HSE06 single point, 4 runs (172 atoms): 599 to 1,943 s each on 16 vCPUs (AMD EPYC, Intel Xeon)."]}